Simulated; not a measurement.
{"formula": "AlNbCl8", "space_group": "Cmcm", "property": "refractive index and optical absorption", "method": {"name": "r²SCAN+rVV10 by independent particles, moved to HSE06's gap, without excitons, local fields, phonons or spin–orbit coupling", "program": "dft", "known_error": "In our tests on three crystals of molecules or rare-gas atoms the refractive index was 6 to 9% too high, partly because their relaxed cells are denser than the measured ones."}, "notes": ["The onsets rest on HSE06's gap, which is too narrow in such crystals, and leave out excitons, which lower a real edge and so take back much of that error, or reverse it. In our two tests, that gap lay 0.3 and 0.4 eV above the measured edge of absorption.", "The remaining notes are on the crystal's structure and ground state.", "In a crystal of molecules, the gap in r²SCAN+rVV10 was typically 35 to 45% narrower than by G₀W₀ in our tests."], "structure": {"cell": {"a": 7.674, "b": 17.069, "c": 8.124}, "sites": [["Al", "4c", 0, 0.1853, 0.25], ["Nb", "4c", 0, 0.3922, 0.25], ["Cl", "8f", 0, 0.119, 0.0326], ["Cl", "8f", 0, 0.3699, 0.5303], ["Cl", "8g", 0.216, 0.2708, 0.25], ["Cl", "8g", 0.2266, 0.4748, 0.25]], "relaxed_in": "r²SCAN+rVV10", "starting_structure": "a calculated one from the Materials Project"}, "values": {"refractive_index_at_long_wavelengths": 1.92, "electronic_permittivity": 3.67, "refractive_index_at_589_nm": 2.0, "refractive_index_at_589_nm_by_polarisation": {"along a": 1.99, "along b": 1.93, "along c": 2.07}, "birefringence_at_long_wavelengths": 0.109, "birefringence_at_589_nm": 0.145, "abbe_number": 14, "onset_of_direct_absorption_at_1_per_μm_eV": 3.43, "onset_above_band_gap_eV": 0.17, "onset_of_direct_absorption_at_10_per_μm_eV": 3.72, "direct_absorption_at_589_nm_per_μm": 0, "efficiency_of_an_ideal_solar_cell_0.5_μm_thick_by_direct_absorption_percent": 1.7}, "ground_state": {"method": "r²SCAN+rVV10", "program": "dft", "energy_above_hull_meV_per_atom": 20, "magnetic_order": "none"}, "notes_on_the_results": {"notes": ["Every transition is moved up by 0.88 eV, which makes the least direct gap 3.29 eV, as in HSE06. The band gap in HSE06 is 3.25 eV, and without phonons nothing is absorbed between the two.", "The transition across r²SCAN+rVV10's least direct gap, at Γ, is weak: its Kane energy 2|p|²/m is 0.03 eV, as a mean over polarisations (0.00 along a, 0.00 along b and 0.08 along c). The first transition at that point whose mean Kane energy is 1 eV or more lies 1.21 eV higher.", "The polarisations' onsets lie close together: their spread, from where one reaches 1 per μm to where all do, is 0.07 eV.", "Up to 10 eV, the mean ε₂, smoothed by 0.1 eV, has peaks of 4.9 at 4.4 eV, 1.8 at 6.0 eV, 2.8 at 7.2 eV and 2.9 at 8.4 eV."]}, "run_times": {"this_property": ["HSE06 single point with band energies (20 atoms, 3×3×3 k-mesh, bands at 6 k-points): 15 s on 16 vCPUs (AMD EPYC).", "r²SCAN+rVV10 single point with independent-particle optics (20 atoms, 36 k-points, 178 bands, k·p interpolation between the k-points): 96 s on 4 vCPUs (AMD EPYC).", "r²SCAN+rVV10 single point with independent-particle optics (20 atoms, 36 k-points, 1 k-point for the optics, 46 empty bands): 51 s on 4 vCPUs (AMD EPYC).", "Together these used 14 vCPU-minutes."]}}